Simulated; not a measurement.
{"material": "amorphous Zr₆₂Cu₃₈", "nominal_atomic_percent": {"Cu": 38.0, "Zr": 62.0}, "how_its_cells_were_made": "The learned potential PET-MAD-S 1.6 cooled 6 melts of about 100 atoms (starting temperature 1700 to 1900 K) at 13 to 15 K/ps, with its pressure corrected to DFT's, to 45% of their starting temperature, and then to 300 K in a few ps. VASP, in r²SCAN at one k-point, without spin, then relaxed each glass's atoms and volume at 0 K. So fast a quench leaves more disorder than a real glass has, and the composition may really crystallise or unmix.", "cell": "Number 4 of 6. One cell's values scatter about the glass's.", "atoms_in_the_cell": {"Cu": 38, "Zr": 62}, "structure": {"method": "A learned potential's quench, relaxed in r²SCAN by VASP.", "cubic_cell_side_angstrom": 12.34, "positions_angstrom": {"Cu": [[4.35, 9.91, 6.36], [2.67, 2.46, 2.81], [10.82, 6.3, 4.32], [4.84, 11.26, 4.2], [10.32, 12.16, 3.65], [5.06, 1.26, 3.1], [0.2, 0.61, 10.86], [8.92, 3.41, 11.41], [8.01, 10.05, 3.62], [1.94, 7.12, 1.45], [2.51, 4.37, 7.69], [3.95, 11.46, 8.28], [12.06, 10.62, 7.33], [0.69, 0.75, 8.36], [11.65, 3.81, 5.15], [9.16, 9.01, 11.31], [10.32, 6.92, 8.24], [5.96, 0.28, 8.83], [10.9, 11.98, 9.02], [11.25, 7.54, 10.56], [4.69, 3.52, 3.99], [4.59, 3.56, 6.41], [0.07, 8.65, 8.79], [7.03, 2.89, 6.2], [4.05, 0.81, 0.91], [9.82, 4.19, 3.69], [11.5, 0.41, 6.43], [2.42, 4.7, 1.67], [2.59, 0.85, 10.36], [1.73, 9.14, 6.83], [7.6, 1.76, 10.13], [0.87, 2.53, 6.72], [5.62, 7.84, 6.88], [11.49, 2.96, 12.12], [6.81, 10.66, 5.66], [3.28, 1.62, 5.04], [5.66, 2.77, 8.54], [7.57, 4.19, 1.05]], "Zr": [[0.73, 3.22, 9.69], [8.04, 3.81, 8.52], [9.58, 10.88, 5.87], [7.25, 3.39, 3.53], [8.34, 8.13, 6.01], [2.1, 11.32, 0.07], [4.07, 8.85, 1.22], [7.16, 1.46, 0.71], [7.66, 11.28, 10.88], [7.6, 6.87, 8.57], [10.74, 2.46, 8.07], [9.48, 2.0, 5.39], [10.45, 8.96, 3.44], [7.93, 8.64, 1.31], [3.11, 6.85, 6.18], [3.78, 8.57, 8.9], [1.47, 10.82, 9.37], [9.94, 0.93, 11.2], [0.94, 6.88, 3.9], [10.71, 4.85, 9.88], [6.08, 6.43, 1.29], [0.67, 9.54, 1.81], [1.65, 2.19, 0.35], [11.54, 8.24, 6.22], [11.11, 7.61, 0.92], [8.4, 0.33, 7.94], [6.34, 5.59, 5.55], [0.03, 4.04, 2.57], [0.1, 5.29, 7.03], [6.58, 10.03, 8.25], [3.32, 3.81, 10.6], [6.2, 8.25, 11.02], [3.18, 1.79, 7.98], [8.31, 6.47, 3.35], [5.1, 1.48, 10.95], [4.51, 10.78, 10.85], [6.35, 4.45, 11.03], [7.5, 0.31, 3.71], [1.58, 6.46, 9.27], [3.86, 6.3, 11.68], [2.85, 9.23, 4.15], [9.76, 2.08, 2.07], [4.71, 3.44, 1.17], [2.28, 4.08, 4.95], [11.41, 10.33, 11.46], [0.2, 10.73, 4.52], [8.68, 6.47, 11.38], [5.83, 11.1, 1.52], [0.33, 1.47, 4.26], [9.2, 11.34, 1.25], [10.01, 4.91, 0.99], [5.51, 0.66, 6.17], [2.22, 11.82, 6.22], [9.38, 5.17, 6.3], [0.74, 5.38, 12.04], [12.0, 0.18, 1.45], [3.95, 6.23, 3.28], [4.77, 5.54, 8.49], [9.62, 9.53, 8.73], [2.54, 12.09, 2.98], [1.69, 8.52, 11.39], [5.84, 8.58, 4.07]]}}, "density": {"method": "The volume that VASP's r²SCAN gave after the learned potential's quench.", "known_error": "Against 31 measured amorphous metals it was 3% high on average, and its root-mean-square error in a change was 9%.", "g_per_cm3": 7.13}, "resistivity": {"method": "Calculated by the Kubo–Greenwood formula, in r²SCAN without spin, by our plane-wave PAW DFT code, at 500 eV on a shifted 3×3×3 mesh. The formula's delta function is broadened to a half-width of 0.1 eV at 1/e of its height. The conductivity is averaged over the axes. The structure is VASP's relaxed one, with no thermal motion, so the temperature enters only by the Fermi function. Spin–orbit coupling, localisation beyond the cell, and a real sample's impurities, voids and surfaces are left out.", "known_error": "It narrowly missed our bar on 93 measured amorphous metals with under 40% of Mn, Fe and Co. It was about 10% low on average, and the root-mean-square error of the logarithm was 26% (32% among films), against 53% for one constant. By a split made afterwards, the 71 that are based on transition metals give 21% against 28%, with 83% of clearly different pairs in the right order, where our bar is 85%. All ten that measure over 300 µΩ cm came out at 0.4 to 0.7 of that. Only one of the 93 held nitrogen, and none was a boride or phosphide of an early transition metal.", "at_300_k_microohm_cm": 161.0, "at_other_broadenings_microohm_cm": {"0.05 eV": 166.0, "0.2 eV": 158.0, "0.4 eV": 152.0}, "notes_on_the_results": {"cautions": ["Among the checked alloys that were calculated at 100 to 200 µΩ cm, one constant did as well as this method (22%), so a small difference from another such alloy may not be real."]}}, "density_of_states": {"method": "Our sums over the same levels, in r²SCAN without spin, by our plane-wave PAW DFT code, each broadened by exp(−x²/s²) with s = 0.15 eV, and counting both spins.", "known_error": "It wasn't checked against measurements. A measured Sommerfeld coefficient is larger than the bare one, by the electrons' coupling to vibrations and spins.", "at_the_fermi_level_per_ev_and_atom": 0.89}, "run_times": ["r²SCAN ground state and Kubo–Greenwood sums in our DFT code (100 atoms): 389 s on 16 vCPUs (AMD EPYC)."]}